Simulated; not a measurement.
{"formula": "CsAgHfTe2Se", "space_group": "P2_1/m", "property": "electric field gradients and quadrupole couplings", "method": {"name": "r²SCAN+rVV10", "program": "dft", "known_error": "In our tests on 74 crystals, 83 quadrupole couplings of various elements lay typically 10% from the measured ones, and within 25% four times in five, though small ones can be far off."}, "notes": ["The gradients are for atoms at rest. Vzz is the tensor's principal value of largest size. A coupling is the size of eQVzz/h, for the isotope's tabulated quadrupole moment Q (Stone, IAEA, INDC(NDS)-0833, 2021). A site's number counts its element's sites in the structure's order.", "Spin–orbit coupling is left out, which can move the gradients at and beside Hf and Te. In our tests it moved some heavy elements' by next to nothing, and Bi's in Bi₂Se₃ by over half.", "The remaining notes are on the crystal's structure and ground state.", "r²SCAN+rVV10 puts Cu's and Ag's filled d levels too high, so such a compound's gap is typically 0.6 to 1.1 eV too narrow, and can close."], "caution": "Some of these results are doubtful; see the notes after them.", "values": {"sites": {"Cs": {"Vzz_1e21_V_per_m2": 6.15, "asymmetry": 0.75, "Vzz_axis": "along b", "isotope": "133Cs", "quadrupole_coupling_size_MHz": 0.51, "highest_NQR_line_MHz": 0.103}, "Ag": {"Vzz_1e21_V_per_m2": -0.8, "asymmetry": 0.77}, "Hf": {"Vzz_1e21_V_per_m2": -10.5, "asymmetry": 0.49, "isotope": "177Hf", "quadrupole_coupling_size_MHz": 852, "highest_NQR_line_MHz": 178}, "Te1": {"Vzz_1e21_V_per_m2": -13.0, "asymmetry": 0.89}, "Te2": {"Vzz_1e21_V_per_m2": 19.4, "asymmetry": 0.14}, "Se": {"Vzz_1e21_V_per_m2": -5.0, "asymmetry": 0.45}}}, "structure": {"cell": {"a": 9.232, "b": 4.125, "c": 10.729, "beta": 113.56}, "sites": [["Cs", "2e", 0.2355, 0.25, 0.227], ["Ag", "2e", 0.4297, 0.25, 0.8971], ["Hf", "2e", 0.8222, 0.25, 0.3507], ["Te", "2e", 0.3896, 0.25, 0.6268], ["Te", "2e", 0.7632, 0.25, 0.0698], ["Se", "2e", 0.9756, 0.25, 0.6253]], "relaxed_in": "r²SCAN+rVV10", "starting_structure": "a calculated one from the Open Quantum Materials Database"}, "ground_state": {"method": "r²SCAN+rVV10", "program": "dft", "energy_above_hull_meV_per_atom": 0, "magnetic_order": "none"}, "notes_on_the_results": {"notes": ["Where the asymmetry is near 1, Vzz's sign and axis say little."]}, "run_times": {"this_property": ["r²SCAN+rVV10 single point with electric field gradients (12 atoms, 120 k-points): 16 s on 16 vCPUs (Intel Xeon)."]}}